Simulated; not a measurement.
{"material": "amorphous Dy₀.₇Ga₀.₃O₀.₉₁N₀.₃₉ on GaN", "family": "amorphous insulators on GaN and silicon carbide", "design": {"channel": "GaN", "host": "Dy", "guest": "Ga", "share": 0.3, "nitrogen": 0.3}, "what": "one cell of amorphous Dy₀.₇Ga₀.₃O₀.₉₁N₀.₃₉", "formula": "Dy32Ga14N18O42", "method": "Quenched from the melt with the learned potential PET-MAD, which also gave the vibrations, and relaxed with its cell in r²SCAN (our DFT code). The gap with vibrations is from one snapshot, so its difference from the gap at rest is noisy. A gap is at Γ. It passes over one filled level for every 20 anions, and up to as many empty ones that are spread over fewer than ten atoms. The optical permittivity is from r²SCAN in VASP.", "check_against_measurements": {"summary": "Barriers for holes were compared with 18 photoemission values from three groups, mostly of simple oxides on GaN. A change of insulator within one group's values was 0.63 eV off, against 1.03 eV for predicting no change, but among the metal oxides alone it was hardly better than predicting no change. Barriers for electrons failed the same check (1.6 eV off, no better than no change), and oxynitrides, the interface's own dipole and the other properties are unchecked.", "properties": {"barrier for holes": {"bar": "missed, with an error in a change of 0.63 eV, where 0.5 was allowed and predicting no change gives 1.03", "least_change_taken_as_resolved": "0.65 eV"}}, "failed": {"barrier for electrons": "an error in a change of 1.63 eV, against a bar of 0.50 and 1.60 for predicting no change"}}, "known_limit": "Against 12 measured cases on GaN and SiC, ten of this method's conduction edges were within about 0.8 eV, as often high as low. MgO's was about 3 eV too low, and that of an oxide of Al and Ti 1.5 eV too high. So a change in the barrier for electrons between insulators was no better than predicting none. Where our DFT code holds a lanthanide's 4f shell in the core, it uses pslibrary's PAW files with an added f projector. That projector was set by agreement with VASP, so a repeat in VASP isn't wholly independent.", "caveats": ["The learned potential treated Dy as Y. DFT has Dy with its 4f shell in the core, so the edges leave out any 4f levels.", "By our own rule, a cell is partly crystallised if its cations' strongest Bragg peak is over half a perfect crystal's. Glassy ones have 0.15 to 0.4 of it, and some lie between.", "The hybrid's gaps of these glasses can miss those of real films by about 2 eV either way. Silica's is 9.9 eV against a measured 8.9 (Afanas'ev and Stesmans, 2000), and MgO's barriers on GaN are 2.3 eV for holes and 0.1 for electrons, against a measured 1.2 and 2.8 (Supardan and colleagues, 2019)."], "quench_ps": 14.1, "partly_crystallised": false, "density_g_cm3": 7.66, "optical_permittivity_zz": 4.442, "gap_ev": {"r2scan": 2.695, "hse06": 3.482, "dielectric_dependent_pbe0": 4.008, "dielectric_dependent_pbe0_with_vibrations": 3.891}, "cations": {"Dy": {"anions_around": 6.094, "median_bond_angstrom": 2.305}, "Ga": {"anions_around": 3.929, "median_bond_angstrom": 1.9}}, "largest_force_left_ev_angstrom": 0.048, "structure_from_learned_potential": {"lattice_angstrom": [[11.602, 0.0, 0.0], [0.0, 11.602, 0.0], [0.0, 0.0, 11.602]], "sites_fractional": [["Dy", 0.6251, 0.5771, 0.8549], ["O", 0.3198, 0.6752, 0.3364], ["O", 0.2025, 0.1233, 0.3163], ["Dy", 0.4894, 0.1077, 0.5761], ["Ga", 0.1261, 0.2179, 0.2065], ["O", 0.0012, 0.5368, 0.0784], ["N", 0.4977, 0.4123, 0.1875], ["Ga", 0.4514, 0.0639, 0.8955], ["O", 0.6198, 0.3665, 0.813], ["O", 0.4826, 0.7371, 0.5382], ["O", 0.4672, 0.5057, 0.9282], ["O", 0.2579, 0.5235, 0.084], ["O", 0.5219, 0.5328, 0.6808], ["N", 0.5858, 0.9775, 0.9379], ["Dy", 0.6141, 0.246, 0.3334], ["Dy", 0.8009, 0.872, 0.7934], ["Ga", 0.8309, 0.2144, 0.6029], ["O", 0.776, 0.2568, 0.2232], ["Dy", 0.3196, 0.6207, 0.9084], ["Dy", 0.165, 0.6383, 0.4772], ["O", 0.7759, 0.5387, 0.531], ["Dy", 0.6561, 0.4046, 0.6132], ["Dy", 0.9082, 0.4632, 0.4239], ["Ga", 0.2658, 0.1865, 0.9705], ["Ga", 0.8025, 0.8201, 0.0842], ["O", 0.9946, 0.5043, 0.834], ["O", 0.2403, 0.4607, 0.8229], ["Dy", 0.566, 0.3368, 0.0044], ["N", 0.8169, 0.5507, 0.2611], ["O", 0.3073, 0.0637, 0.5253], ["N", 0.3248, 0.0336, 0.016], ["O", 0.3212, 0.5282, 0.528], ["Dy", 0.2188, 0.6823, 0.1786], ["Dy", 0.3761, 0.0479, 0.2424], ["N", 0.6497, 0.7748, 0.1207], ["Ga", 0.2834, 0.8804, 0.0241], ["O", 0.1344, 0.0024, 0.6962], ["N", 0.6649, 0.2015, 0.5772], ["N", 0.0845, 0.6029, 0.3007], ["Dy", 0.0894, 0.3822, 0.6894], ["Dy", 0.9111, 0.6097, 0.6777], ["O", 0.6037, 0.9452, 0.5838], ["Dy", 0.0535, 0.9343, 0.2096], ["Dy", 0.2669, 0.1367, 0.7199], ["Dy", 0.6778, 0.693, 0.495], ["Ga", 0.4434, 0.7615, 0.3814], ["O", 0.0134, 0.1088, 0.1576], ["Dy", 0.9964, 0.1142, 0.7598], ["N", 0.3258, 0.7202, 0.7348], ["O", 0.8974, 0.0137, 0.8809], ["Dy", 0.8803, 0.1289, 0.0245], ["Dy", 0.4379, 0.4972, 0.3701], ["Dy", 0.2821, 0.2501, 0.4556], ["O", 0.9884, 0.7619, 0.7776], ["Dy", 0.8959, 0.1635, 0.3307], ["O", 0.5956, 0.7636, 0.8372], ["N", 0.4153, 0.0194, 0.7423], ["O", 0.5599, 0.0907, 0.1896], ["O", 0.4705, 0.9029, 0.3234], ["O", 0.865, 0.2877, 0.4639], ["N", 0.1451, 0.2201, 0.8549], ["O", 0.7258, 0.0723, 0.3775], ["N", 0.2295, 0.2815, 0.1], ["N", 0.4182, 0.2306, 0.909], ["N", 0.8728, 0.0371, 0.6041], ["O", 0.4054, 0.7722, 0.016], ["N", 0.9534, 0.7826, 0.1405], ["O", 0.5758, 0.4012, 0.4413], ["O", 0.5566, 0.649, 0.3402], ["Dy", 0.1347, 0.0176, 0.5021], ["N", 0.9124, 0.2861, 0.719], ["Ga", 0.7199, 0.0447, 0.5402], ["Ga", 0.3406, 0.3929, 0.1492], ["Ga", 0.6414, 0.0691, 0.0541], ["O", 0.9387, 0.308, 0.9936], ["Ga", 0.1237, 0.4494, 0.2782], ["Ga", 0.397, 0.6213, 0.63], ["O", 0.82, 0.7582, 0.936], ["O", 0.9888, 0.9915, 0.3713], ["O", 0.2726, 0.4022, 0.3144], ["O", 0.8008, 0.7679, 0.6286], ["O", 0.2315, 0.8775, 0.1854], ["O", 0.1785, 0.7538, 0.9778], ["O", 0.7619, 0.8182, 0.3899], ["Dy", 0.4163, 0.3784, 0.7807], ["Dy", 0.862, 0.4016, 0.14], ["O", 0.4443, 0.1759, 0.3801], ["N", 0.0203, 0.3309, 0.2702], ["Ga", 0.5597, 0.8256, 0.9916], ["N", 0.1005, 0.8165, 0.5311], ["Dy", 0.6438, 0.5868, 0.1796], ["O", 0.7674, 0.5257, 0.7551], ["Dy", 0.9091, 0.8686, 0.4998], ["Dy", 0.9936, 0.6822, 0.952], ["Dy", 0.4849, 0.85, 0.7078], ["Dy", 0.1133, 0.3989, 0.9671], ["N", 0.037, 0.5177, 0.5603], ["O", 0.3811, 0.2685, 0.6266], ["O", 0.7797, 0.9875, 0.1219], ["O", 0.7076, 0.2044, 0.9963], ["Dy", 0.6572, 0.9248, 0.2746], ["Ga", 0.9457, 0.6357, 0.2123], ["O", 0.7125, 0.4768, 0.0207], ["Dy", 0.8214, 0.3775, 0.8562], ["Dy", 0.155, 0.8208, 0.7173], ["O", 0.1372, 0.2195, 0.5802]]}, "structure_after_r2scan": {"lattice_angstrom": [[11.594, -0.194, -0.278], [-0.194, 11.241, -0.178], [-0.278, -0.178, 11.823]], "sites_fractional": [["Dy", 0.6383, 0.5914, 0.8666], ["O", 0.316, 0.676, 0.3382], ["O", 0.1957, 0.117, 0.3156], ["Dy", 0.4841, 0.1034, 0.5775], ["Ga", 0.1247, 0.2151, 0.2064], ["O", 0.9953, 0.535, 0.0778], ["N", 0.4937, 0.4253, 0.1833], ["Ga", 0.4536, 0.0667, 0.899], ["O", 0.6237, 0.3637, 0.8223], ["O", 0.4851, 0.7133, 0.5306], ["O", 0.4752, 0.5197, 0.9301], ["O", 0.2577, 0.5249, 0.0707], ["O", 0.5218, 0.5343, 0.6921], ["N", 0.5939, 0.0031, 0.9549], ["Dy", 0.6127, 0.2489, 0.357], ["Dy", 0.8033, 0.8583, 0.7796], ["Ga", 0.8395, 0.2097, 0.5942], ["O", 0.7728, 0.2979, 0.2775], ["Dy", 0.3187, 0.6232, 0.9034], ["Dy", 0.1645, 0.6373, 0.4753], ["O", 0.7816, 0.5118, 0.5323], ["Dy", 0.6487, 0.4032, 0.6244], ["Dy", 0.9012, 0.4363, 0.4153], ["Ga", 0.2646, 0.182, 0.9726], ["Ga", 0.8067, 0.8158, 0.0796], ["O", 0.9975, 0.5057, 0.8349], ["O", 0.2417, 0.4542, 0.8166], ["Dy", 0.5645, 0.3437, 0.0068], ["N", 0.815, 0.5517, 0.2617], ["O", 0.3034, 0.0697, 0.5291], ["N", 0.3308, 0.0352, 0.0146], ["O", 0.3173, 0.4984, 0.5192], ["Dy", 0.2127, 0.6786, 0.1758], ["Dy", 0.3723, 0.0551, 0.2501], ["N", 0.6527, 0.7758, 0.1069], ["Ga", 0.2871, 0.8796, 0.0243], ["O", 0.1316, 0.0091, 0.6929], ["N", 0.6703, 0.2066, 0.5593], ["N", 0.0842, 0.6092, 0.2978], ["Dy", 0.0908, 0.3869, 0.6862], ["Dy", 0.9103, 0.6009, 0.6684], ["O", 0.5953, 0.942, 0.5833], ["Dy", 0.0671, 0.9361, 0.2208], ["Dy", 0.2727, 0.1433, 0.7254], ["Dy", 0.679, 0.6634, 0.4792], ["Ga", 0.4421, 0.7685, 0.3858], ["O", 0.0111, 0.0972, 0.1498], ["Dy", 0.9951, 0.1121, 0.7651], ["N", 0.3185, 0.7102, 0.7174], ["O", 0.8937, 0.0065, 0.8752], ["Dy", 0.8772, 0.1168, 0.0187], ["Dy", 0.4342, 0.5076, 0.3599], ["Dy", 0.2921, 0.2764, 0.4705], ["O", 0.9847, 0.7639, 0.7737], ["Dy", 0.8851, 0.1476, 0.3142], ["O", 0.6062, 0.7824, 0.8295], ["N", 0.4172, 0.0155, 0.7446], ["O", 0.5543, 0.1038, 0.208], ["O", 0.4698, 0.9138, 0.3337], ["O", 0.9166, 0.2495, 0.4678], ["N", 0.1438, 0.2136, 0.859], ["O", 0.7234, 0.0627, 0.378], ["N", 0.2246, 0.2757, 0.1002], ["N", 0.4132, 0.2359, 0.9088], ["N", 0.8643, 0.0253, 0.6093], ["O", 0.4132, 0.7827, 0.9951], ["N", 0.9576, 0.7863, 0.1367], ["O", 0.5709, 0.426, 0.4503], ["O", 0.5532, 0.6668, 0.3228], ["Dy", 0.1265, 0.0355, 0.5051], ["N", 0.9119, 0.2877, 0.7191], ["Ga", 0.7143, 0.0365, 0.5354], ["Ga", 0.336, 0.3951, 0.1456], ["Ga", 0.6415, 0.0865, 0.0851], ["O", 0.9364, 0.3005, 0.9898], ["Ga", 0.1153, 0.4502, 0.2747], ["Ga", 0.3939, 0.6032, 0.6231], ["O", 0.8172, 0.7487, 0.9308], ["O", 0.983, 0.9865, 0.3711], ["O", 0.2678, 0.406, 0.3039], ["O", 0.7987, 0.7522, 0.6141], ["O", 0.2437, 0.8777, 0.1833], ["O", 0.1802, 0.7491, 0.9776], ["O", 0.7557, 0.8058, 0.3865], ["Dy", 0.4204, 0.386, 0.7867], ["Dy", 0.8488, 0.3928, 0.1369], ["O", 0.4355, 0.1869, 0.3907], ["N", 0.0139, 0.3239, 0.2602], ["Ga", 0.5663, 0.8421, 0.9832], ["N", 0.0972, 0.8159, 0.5289], ["Dy", 0.6418, 0.588, 0.1756], ["O", 0.7658, 0.531, 0.7568], ["Dy", 0.9054, 0.8631, 0.4963], ["Dy", 0.9932, 0.6794, 0.9473], ["Dy", 0.4827, 0.8418, 0.7003], ["Dy", 0.1114, 0.3912, 0.9648], ["N", 0.0371, 0.5144, 0.5525], ["O", 0.4021, 0.2722, 0.6331], ["O", 0.7788, 0.0037, 0.1434], ["O", 0.7184, 0.229, 0.0446], ["Dy", 0.6512, 0.9088, 0.2742], ["Ga", 0.9427, 0.6363, 0.2096], ["O", 0.7133, 0.4868, 0.0218], ["Dy", 0.8254, 0.3803, 0.8545], ["Dy", 0.1524, 0.8219, 0.7085], ["O", 0.1535, 0.2321, 0.5878]]}, "run_times": ["r²SCAN and HSE06 on the channel's crystal in our DFT code (4 atoms): 11 s on 16 vCPUs (Intel Xeon).", "melt, quench and vibrations of the glass with PET-MAD, 6 runs (106 atoms): 939 to 1,050 s each on 4 vCPUs (Intel Xeon).", "r²SCAN relaxation of the glass in our DFT code, 6 runs (106 atoms): 121 to 593 s each on 16 vCPUs (AMD EPYC, Intel Xeon).", "levels of the glass in our DFT code, once with HSE06 and twice with dielectric-dependent PBE0, 6 runs (106 atoms): 275 to 539 s each on 16 vCPUs (AMD EPYC).", "melt and quench of the insulator on the channel with PET-MAD, 10 runs (291 atoms): 633 to 2,112 s each on 16 vCPUs (AMD EPYC, Intel Xeon).", "r²SCAN relaxation of the stack in our DFT code, 10 runs (381 atoms): 438 to 1,362 s each on 16 vCPUs (AMD EPYC, Intel Xeon)."]}